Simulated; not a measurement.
{"formula": "Ca3ReO6", "space_group": "P2_1/c", "property": "Bader charges", "method": {"name": "r²SCAN, with Bader's analysis of the density", "program": "our DFT code", "known_error": "In our tests on over 100 crystals, our DFT code's and VASP's mean charges of an element differed by 0.01 e in the median, and by about 0.3 e at most, in perchlorates, where our DFT code's match a calculation with all the electrons."}, "notes": ["Sites are numbered by element in the order of the structure's list, and are given only where an element's atoms differ by 0.05 e or more.", "A Bader charge is not an oxidation state: in a salt it's usually smaller, and in an alloy it also counts how the atoms share the space.", "Our own script averages the atoms' charges, and gives any maximum of the density on a bond between two like atoms of a non-metal or metalloid to those atoms.", "The values leave out spin–orbit coupling.", "The remaining notes are on the crystal's structure and ground state.", "A real form can lie above another if it is made at high pressure or temperature. DFT can also misrank two forms, as r²SCAN puts rutile above anatase, and hcp Co above bcc.", "The magnetic orders were compared without spin–orbit coupling, which is strong on Re, and can change which is lowest.", "r²SCAN can choose the wrong magnetic order, or give one to a crystal that really has none."], "caution": "The crystal's structure or ground state is in some doubt; see the notes after the results.", "values": {"mean_charges_e": {"Ca": 1.59, "Re": 2.86, "O": -1.27}, "charges_of_unlike_sites_e": {"O1": -1.29, "O2": -1.24, "O3": -1.29}, "mean_basin_volumes_Å3": {"Ca": 11.6, "Re": 9.3, "O": 13.9}}, "structure": {"cell": {"a": 5.496, "b": 5.809, "c": 9.677, "beta": 124.21}, "sites": [["Ca", "2a", 0, 0, 0], ["Ca", "4e", 0.2597, 0.0598, 0.7464], ["Re", "2d", 0.5, 0, 0.5], ["O", "4e", 0.1606, 0.0543, 0.2737], ["O", "4e", 0.2641, 0.6701, 0.0464], ["O", "4e", 0.4028, 0.2208, 0.071]], "relaxed_in": "r²SCAN", "starting_structure": "a calculated one from the Materials Project"}, "ground_state": {"method": "r²SCAN", "program": "our DFT code", "energy_above_hull_meV_per_atom": 6, "magnetic_order": "antiferromagnetic", "kind_of_order_is_decided_in_this_method": false}, "notes_on_the_results": {"notes": ["The remaining notes are on the crystal's structure and ground state.", "The crystal lies 6 meV per atom above another structure of this formula, one from OQMD in space group R-3.", "The magnetic order is undecided, since the lowest states are too close to rank with confidence.", "The gap depends on the order: in r²SCAN and on the same k-points, another state, with a net moment of 1.0 μB per formula unit, has no gap.", "The ground state's band edges weren't searched for again with spin–orbit coupling, so its gap with that may be too wide.", "Without a U, the gap in r²SCAN of a compound with moments on an open d shell can be several times too narrow."]}, "run_times": {"this_property": ["Our DFT code, r²SCAN single point with Bader charges (40 atoms, 180 k-points, spin-polarised): 1.8 min on 16 vCPUs (AMD EPYC)."]}}